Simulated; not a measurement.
{"formula": "Ba4CaZr5O15", "space_group": "P4/mmm", "property": "band gap", "method": {"name": "HSE06, without phonons or spin–orbit coupling, but for the values that name the coupling", "program": "dft", "known_error": "In our tests on crystals other than halides to which it gave 4 to 6 eV, HSE06 missed 14 measured band gaps by 0.4 eV on average, nearly always too narrow, and 28 edges of absorption by as much, either way."}, "notes": ["Whether the gap is direct is left open, since the calculated cell is nearly 5 copies of a smaller one, whose bands it folds together."], "caution": "The crystal's structure or ground state is in some doubt; see the notes after the results.", "values": {"band_gap_eV": 4.65, "gap_type": null, "least_direct_gap_eV": null, "band_gap_with_spin_orbit_eV": 4.63}, "structure": {"cell": {"a": 4.187, "c": 20.93}, "sites": [["Ba", "2g", 0, 0, 0.1975], ["Ba", "2g", 0, 0, 0.3993], ["Ca", "1a", 0, 0, 0], ["Zr", "1d", 0.5, 0.5, 0.5], ["Zr", "2h", 0.5, 0.5, 0.0968], ["Zr", "2h", 0.5, 0.5, 0.2986], ["O", "1c", 0.5, 0.5, 0], ["O", "2e", 0, 0.5, 0.5], ["O", "2h", 0.5, 0.5, 0.1981], ["O", "2h", 0.5, 0.5, 0.3993], ["O", "4i", 0, 0.5, 0.0946], ["O", "4i", 0, 0.5, 0.2984]], "relaxed_in": "r²SCAN", "starting_structure": "a calculated one from the Materials Project"}, "ground_state": {"method": "r²SCAN", "program": "dft", "energy_above_hull_meV_per_atom": 40, "band_gap_eV": 3.7, "magnetic_order": "none"}, "notes_on_the_results": {"notes": ["The gap with spin–orbit coupling is HSE06's, less the 0.02 eV that the coupling takes from the gap in r²SCAN on this structure.", "The remaining notes are on the crystal's structure and ground state.", "Another structure of this formula, one from the Materials Project in space group I-42m, lies 11 meV per atom below the crystal."]}, "run_times": {"this_property": ["HSE06 single point with band energies (25 atoms, 25 k-points, bands at 5 k-points): 18 s on 16 vCPUs (AMD EPYC).", "r²SCAN+SOC single point with band energies (25 atoms, 32 k-points, with a search for the band edges over many further k-points): 21 s on 16 vCPUs (AMD EPYC).", "Together these used 10 vCPU-minutes.", "Of these, the runs added for a study of the band edges with spin–orbit coupling (methods run: r²SCAN+SOC) used 5.6 vCPU-minutes.", "A calculation may also rest on runs that weren't added for it."]}}